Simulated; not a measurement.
{"series": "Crystals in Cmcm with 4+4+4 Al and 2 X in the primitive cell: Hall coefficients", "what_changes": "the element X, and at times its site or the structure's type", "about": "These values are gathered from the members' own records, and the series may have further members that aren't given here. A pair of members is compared in the methods that have both. The methods disagree on it if two put it in opposite orders, each by more than any stated margin, and it's otherwise too close to tell if one is within that margin. Signs are counted likewise. A percentage is null where the mean size is within the margin. Agreement between methods doesn't show that they're right.", "quantities": [{"quantity": "the mean weak-field Hall coefficient at 295 K, for equal mean free paths, in 1e-10 m³/C", "methods_and_checks": ["Plane-wave PAW DFT, on perfect crystals at zero pressure, some of which may really be disordered, or stable only at another pressure or temperature. The main method is r²SCAN. Every method takes the main one's 0 K lattice. The transport is semiclassical, and the scattering isn't calculated: all states are assumed to have equal paths. The mean is a third of the Hall tensor's trace, and is negative for electrons. Our Hall coefficients missed their lab check, which was fixed beforehand for equal paths. In 15 nonmagnetic compounds at room temperature, two of them silicides and none an aluminide, the main method's differed from the measured ones by a median 59%, with one sign wrong, and 5 of 14 elements' signs were wrong too. For equal times the compounds' differed by 57%, with no sign wrong. With the phonons' own scattering they differed by 39%, with no sign wrong, in the 14 that gave a value. Most of the measurements are of films or were read off figures, and three doubtful ones were left out. Other studies of three of our worst misses, which we looked for only afterwards, differ from those used by up to tenfold and lie nearer to ours, so these figures may overstate our errors up to twofold."], "members": [{"member": "FeAl6 (Cmcm)", "note": "For a field along at least one axis, the Hall coefficient's sign depends on the scattering. In r²SCAN its bands' parts of the mean Hall coefficient for equal paths nearly cancel, so unequal scattering could change even its sign. In r²SCAN its ρλ differs 3.6-fold between directions, so a polycrystal's Hall coefficient can lie far from this mean.", "r²SCAN": 1.61, "PBEsol": 0.952, "LAK": 1.87, "HSE06": 2.29}, {"member": "RuAl6 (Cmcm)", "note": "For a field along at least one axis, the Hall coefficient's sign depends on the scattering. In r²SCAN its bands' parts of the mean Hall coefficient for equal paths nearly cancel, so unequal scattering could change even its sign. In r²SCAN its ρλ differs 3.9-fold between directions, so a polycrystal's Hall coefficient can lie far from this mean.", "r²SCAN": 2.85, "PBEsol": 2.63, "LAK": 2.65, "HSE06": 2.42, "r²SCAN with spin–orbit coupling": 2.73}, {"member": "Al6Re (Cmcm)", "note": "In HSE06 the program warned of a possible lower state, with a gap or unpaired spins, though true metals can get that warning too. None was searched for. The mean Hall coefficient's sign depends on the scattering: r²SCAN's for equal paths is the opposite of that for equal times, and so may be wrong. In r²SCAN its ρλ differs 2.3-fold between directions, so a polycrystal's Hall coefficient can lie far from this mean.", "r²SCAN": -0.587, "PBEsol": -0.735, "LAK": -0.979, "HSE06": -1.61, "r²SCAN with spin–orbit coupling": 0.108}], "agreement": {"margin": 0.05, "all methods": {"on_each_member's_sign": {"agree": 2, "disagree": 1}, "on_each_pair's_order": {"agree": 3, "disagree": 0}}, "PBEsol against r²SCAN": {"on_each_member's_sign": {"agree": 3, "disagree": 0}, "on_each_pair's_order": {"agree": 3, "disagree": 0}, "mean_difference": -0.342, "mean_absolute_difference_as_percent_of_the_mean_size": 20.3, "mean_absolute_difference_in_changes_between_members_as_percent_of_their_mean_size": 14.8}, "LAK against r²SCAN": {"on_each_member's_sign": {"agree": 3, "disagree": 0}, "on_each_pair's_order": {"agree": 3, "disagree": 0}, "mean_difference": -0.111, "mean_absolute_difference_as_percent_of_the_mean_size": 16.9, "mean_absolute_difference_in_changes_between_members_as_percent_of_their_mean_size": 19.0}, "HSE06 against r²SCAN": {"on_each_member's_sign": {"agree": 3, "disagree": 0}, "on_each_pair's_order": {"agree": 3, "disagree": 0}, "mean_difference": -0.258, "mean_absolute_difference_as_percent_of_the_mean_size": 42.3, "mean_absolute_difference_in_changes_between_members_as_percent_of_their_mean_size": 49.5}, "r²SCAN with spin–orbit coupling against r²SCAN": {"on_each_member's_sign": {"agree": 1, "disagree": 1}, "on_each_pair's_order": {"agree": 1, "disagree": 0}, "mean_difference": 0.287, "mean_absolute_difference_as_percent_of_the_mean_size": 23.7, "mean_absolute_difference_in_changes_between_members_as_percent_of_their_mean_size": 23.7}}}, {"quantity": "the mean weak-field Hall coefficient at 295 K, for equal relaxation times, in 1e-10 m³/C", "methods_and_checks": ["Plane-wave PAW DFT, on perfect crystals at zero pressure, some of which may really be disordered, or stable only at another pressure or temperature. The main method is r²SCAN. Every method takes the main one's 0 K lattice. The transport is semiclassical, and the scattering isn't calculated: all states are assumed to have equal times. The mean is a third of the Hall tensor's trace, and is negative for electrons. Our Hall coefficients missed their lab check, which was fixed beforehand for equal paths. In 15 nonmagnetic compounds at room temperature, two of them silicides and none an aluminide, the main method's differed from the measured ones by a median 59%, with one sign wrong, and 5 of 14 elements' signs were wrong too. For equal times the compounds' differed by 57%, with no sign wrong. With the phonons' own scattering they differed by 39%, with no sign wrong, in the 14 that gave a value. Most of the measurements are of films or were read off figures, and three doubtful ones were left out. Other studies of three of our worst misses, which we looked for only afterwards, differ from those used by up to tenfold and lie nearer to ours, so these figures may overstate our errors up to twofold."], "members": [{"member": "FeAl6 (Cmcm)", "note": "For a field along at least one axis, the Hall coefficient's sign depends on the scattering. In r²SCAN its bands' parts of the mean Hall coefficient for equal paths nearly cancel, so unequal scattering could change even its sign. In r²SCAN its ρλ differs 3.6-fold between directions, so a polycrystal's Hall coefficient can lie far from this mean.", "r²SCAN": 8.83, "PBEsol": 8.35, "LAK": 9.43, "HSE06": 8.01}, {"member": "RuAl6 (Cmcm)", "note": "For a field along at least one axis, the Hall coefficient's sign depends on the scattering. In r²SCAN its bands' parts of the mean Hall coefficient for equal paths nearly cancel, so unequal scattering could change even its sign. In r²SCAN its ρλ differs 3.9-fold between directions, so a polycrystal's Hall coefficient can lie far from this mean.", "r²SCAN": 10.1, "PBEsol": 9.68, "LAK": 10.3, "HSE06": 10.3, "r²SCAN with spin–orbit coupling": 10.6}, {"member": "Al6Re (Cmcm)", "note": "In HSE06 the program warned of a possible lower state, with a gap or unpaired spins, though true metals can get that warning too. None was searched for. The mean Hall coefficient's sign depends on the scattering: r²SCAN's for equal paths is the opposite of that for equal times, and so may be wrong. In r²SCAN its ρλ differs 2.3-fold between directions, so a polycrystal's Hall coefficient can lie far from this mean.", "r²SCAN": 0.724, "PBEsol": 0.886, "LAK": 0.173, "HSE06": -0.139, "r²SCAN with spin–orbit coupling": 0.136}], "agreement": {"margin": 0.05, "all methods": {"on_each_member's_sign": {"agree": 2, "disagree": 1}, "on_each_pair's_order": {"agree": 3, "disagree": 0}}, "PBEsol against r²SCAN": {"on_each_member's_sign": {"agree": 3, "disagree": 0}, "on_each_pair's_order": {"agree": 3, "disagree": 0}, "mean_difference": -0.246, "mean_absolute_difference_as_percent_of_the_mean_size": 5.4, "mean_absolute_difference_in_changes_between_members_as_percent_of_their_mean_size": 6.8}, "LAK against r²SCAN": {"on_each_member's_sign": {"agree": 3, "disagree": 0}, "on_each_pair's_order": {"agree": 3, "disagree": 0}, "mean_difference": 0.083, "mean_absolute_difference_as_percent_of_the_mean_size": 6.9, "mean_absolute_difference_in_changes_between_members_as_percent_of_their_mean_size": 12.3}, "HSE06 against r²SCAN": {"on_each_member's_sign": {"agree": 2, "disagree": 1}, "on_each_pair's_order": {"agree": 3, "disagree": 0}, "mean_difference": -0.494, "mean_absolute_difference_as_percent_of_the_mean_size": 9.6, "mean_absolute_difference_in_changes_between_members_as_percent_of_their_mean_size": 11.3}, "r²SCAN with spin–orbit coupling against r²SCAN": {"on_each_member's_sign": {"agree": 2, "disagree": 0}, "on_each_pair's_order": {"agree": 1, "disagree": 0}, "mean_difference": -0.044, "mean_absolute_difference_as_percent_of_the_mean_size": 10.1, "mean_absolute_difference_in_changes_between_members_as_percent_of_their_mean_size": 11.6}}}, {"quantity": "the transverse magnetoresistance at 295 K, in 10 T and for a path of 10 nm, in %", "methods_and_checks": ["Plane-wave PAW DFT, on perfect crystals at zero pressure, some of which may really be disordered, or stable only at another pressure or temperature. The main method is r²SCAN. Every method takes the main one's 0 K lattice. The transport is semiclassical, and the scattering isn't calculated: all states are assumed to have equal paths. It's a mean over three axes at right angles, and has no lab check."], "members": [{"member": "FeAl6 (Cmcm)", "r²SCAN": 3.0, "PBEsol": 3.0, "LAK": 3.0, "HSE06": 2.9}, {"member": "RuAl6 (Cmcm)", "r²SCAN": 3.7, "PBEsol": 3.9, "LAK": 3.7, "HSE06": 3.6, "r²SCAN with spin–orbit coupling": 4.1}, {"member": "Al6Re (Cmcm)", "note": "In HSE06 the program warned of a possible lower state, with a gap or unpaired spins, though true metals can get that warning too. None was searched for.", "r²SCAN": 1.2, "PBEsol": 1.3, "LAK": 1.2, "HSE06": 0.82, "r²SCAN with spin–orbit coupling": 1.5}], "agreement": {"margin": 0.01, "all methods": {"on_each_member's_sign": {"agree": 3, "disagree": 0}, "on_each_pair's_order": {"agree": 3, "disagree": 0}}, "PBEsol against r²SCAN": {"on_each_member's_sign": {"agree": 3, "disagree": 0}, "on_each_pair's_order": {"agree": 3, "disagree": 0}, "mean_difference": 0.1, "mean_absolute_difference_as_percent_of_the_mean_size": 3.8, "mean_absolute_difference_in_changes_between_members_as_percent_of_their_mean_size": 8.0}, "LAK against r²SCAN": {"on_each_member's_sign": {"agree": 3, "disagree": 0}, "on_each_pair's_order": {"agree": 3, "disagree": 0}, "mean_difference": 0.0, "mean_absolute_difference_as_percent_of_the_mean_size": 0.0, "mean_absolute_difference_in_changes_between_members_as_percent_of_their_mean_size": 0.0}, "HSE06 against r²SCAN": {"on_each_member's_sign": {"agree": 3, "disagree": 0}, "on_each_pair's_order": {"agree": 3, "disagree": 0}, "mean_difference": -0.193, "mean_absolute_difference_as_percent_of_the_mean_size": 7.3, "mean_absolute_difference_in_changes_between_members_as_percent_of_their_mean_size": 11.2}, "r²SCAN with spin–orbit coupling against r²SCAN": {"on_each_member's_sign": {"agree": 2, "disagree": 0}, "on_each_pair's_order": {"agree": 1, "disagree": 0}, "mean_difference": 0.35, "mean_absolute_difference_as_percent_of_the_mean_size": 14.3, "mean_absolute_difference_in_changes_between_members_as_percent_of_their_mean_size": 4.0}}}]}